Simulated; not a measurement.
{"formula": "Mn2UNpO8", "space_group": "Cmmm", "property": "relaxed structure and formation energy", "method": {"name": "r²SCAN+U (U = 1.7 eV on Mn and 1 eV on uranium)", "program": "dft", "known_error": "On oxides and halides of Ce and uranium in our tests, it missed measured formation enthalpies by 0.04 eV per atom on average."}, "notes": ["A learned potential took the relaxation's first steps, and DFT finished it. No distortion of lower symmetry was looked for, except any that an order of spins or orbitals brings, so the crystal may be unstable against one.", "The values with spin–orbit coupling rest on a further run, with no atom moved and the spins started along c. All the others leave it out.", "The hull is built from a list of measured and predicted phases of these elements, in the same method. Most of those were relaxed by a learned potential and then loosely by DFT, which in a few left the potential's cell as it was.", "The energies of the metals with a U, and of O₂, F₂ and Cl₂, each have a shift that is fitted to measured formation enthalpies.", "A label such as O1 counts that element's sites, in the structure's order.", "Our list of phases has no other structure of this formula, so none was compared.", "A partly filled 5f shell has several states in r²SCAN, and a calculation can end in one that is up to 0.1 eV per atom above the lowest, with another gap and another ranking of the magnetic orders.", "The moments on neptunium are the spins alone, without the orbital moment, which opposes the spin and is usually as large or larger. The real moments on neptunium, and their order, may be quite different, or they may vanish.", "Uranium and neptunium have no stable isotopes, so this crystal is radioactive.", "The formation energy isn't corrected for spin–orbit coupling.", "r²SCAN+U can choose the wrong magnetic order, or give one to a crystal that really has none."], "caution": "Some of these results are doubtful; see the notes after them.", "values": {"formation_energy_eV_per_atom": -2.839, "energy_above_hull_meV_per_atom": 15, "band_gap_eV": 0.42, "gap_is_direct": false, "least_direct_gap_eV": 0.48, "density_g_per_cm3": 7.61, "volume_Å3_per_atom": 12.96, "magnetic_order": "ferromagnetic", "kind_of_order_is_decided_in_this_method": true, "net_moment_μB_per_formula_unit": 11.0, "band_gap_with_spin_orbit_eV": 0.34, "dimensions_of_bonding": 3, "is_polar": false, "nearest_neighbours_Å": {"Np–O": 1.94, "U–O": 1.95, "Mn–O": 2.07}, "neighbours": {"Mn": "6 O (2 at 2.07, 2 at 2.21 and 2 at 2.23 Å) [MnO₆ octahedron, angles 76 to 104°]", "U": "6 O (2 at 1.95 and 4 at 2.18 Å) [UO₆ octahedron, uneven bonds, angles 73 to 107°]", "Np": "6 O (2 at 1.94 and 4 at 2.16 Å) [NpO₆ octahedron, uneven bonds, angles 73 to 107°]", "O1": "1 U at 1.95 Å and 2 Mn at 2.23 Å", "O2": "1 Np at 1.94 Å and 2 Mn at 2.21 Å", "O3": "1 Mn at 2.07 Å, 1 Np at 2.16 Å and 1 U at 2.18 Å"}, "shortest_distances_of_other_pairs_Å": {"Mn–Mn": 3.46, "U–Np": 3.49, "Mn–Np": 3.74, "Mn–U": 3.76}, "lowest_mixture_of_other_formulas": [{"formula": "Mn2O3", "space_group": "Pbca", "share_of_atoms": 0.417, "formation_energy_eV_per_atom": -2.018, "structure_is_from": "the Materials Project"}, {"formula": "U13O34", "space_group": "Amm2", "share_of_atoms": 0.301, "formation_energy_eV_per_atom": -3.41, "structure_is_from": "the Materials Project"}, {"formula": "Np2O5", "space_group": "C2/c", "share_of_atoms": 0.224, "formation_energy_eV_per_atom": -3.421, "structure_is_from": "the Materials Project"}, {"formula": "NpO2", "space_group": "Fm-3m", "share_of_atoms": 0.058, "formation_energy_eV_per_atom": -3.787, "structure_is_from": "the Materials Project"}], "energy_above_that_mixture_meV_per_atom": 15}, "structure": {"cell": {"a": 6.636, "b": 6.717, "c": 6.98}, "sites": [["Mn", "4k", 0, 0, 0.2524], ["U", "2b", 0.5, 0, 0], ["Np", "2c", 0.5, 0, 0.5], ["O", "4g", 0.2061, 0, 0], ["O", "4h", 0.2074, 0, 0.5], ["O", "8n", 0, 0.308, 0.2511]], "relaxed_in": "r²SCAN+U (U = 1.7 eV on Mn and 1 eV on uranium)", "before_relaxation": {"source": "a calculated one from the Alexandria database", "space_group": "Cmmm", "cell": {"a": 6.729, "b": 6.857, "c": 6.98}, "sites": [["Mn", "4k", 0, 0, 0.2512], ["U", "2b", 0.5, 0, 0], ["Np", "2c", 0.5, 0, 0.5], ["O", "4g", 0.2064, 0, 0], ["O", "4h", 0.2083, 0, 0.5], ["O", "8n", 0, 0.3119, 0.2507]]}}, "notes_on_the_results": {"notes": ["Through its 6 O, Mn shares edges with 2 Mn, and corners with 4 U and 4 Np. Through its 6 O, U shares edges with 2 Np, and corners with 8 Mn. Through its 6 O, Np shares edges with 2 U, and corners with 8 Mn.", "The formation energy is relative to Mn's fitted energy, uranium's fitted energy, α-Np and O₂'s fitted energy.", "The gap depends on the magnetic order: on the k-points of the final runs in r²SCAN+U, an order with opposed spins at +7.8 meV per Mn or Np atom has a gap about 0.3 eV wider than the given order's.", "Occupations of the d and f shells' natural orbitals, out of 1 for each spin, with U = 1.7 eV on Mn and 1 eV on uranium: Mn, majority 0.99 × 3, 0.97, 0.93 and minority 0.11, 0.08, 0.03 × 2, 0.02; U, majority 0.43, 0.28, 0.24, 0.17 × 2, 0.10, 0.02 and minority 0.38, 0.23, 0.18, 0.14, 0.10, 0.09, 0.01.", "The electrons with a U may settle in several states, and this is the lowest that a search found in this cell.", "The band gap is indirect, from the zone-boundary point k = (0.5, 0.5, 0) to the zone-boundary point k = (0, 1, 0). Both edges of the gap belong to the majority spin. The least direct gap within one spin lies at the zone-boundary point k = (0.5, 0.5, 0). r²SCAN puts the filled 5f levels of neptunium too high and the empty ones too low, so the real gap may be much wider than r²SCAN's, as it was by 1.5 to 2 eV in our tests of three dioxides. Here k is in the reciprocal axes of the conventional cell.", "Spin–orbit coupling changes the gap by at most a third, and on average narrows the direct gaps by under a third of the least one, so the bands are taken not to be inverted by it."]}, "run_times": {"relaxation_and_ground_state": ["The learned potential PET-OMat, first guess at the structure, which DFT may not use (12 atoms): 9 s on 4 vCPUs (Intel Xeon).", "r²SCAN+U single point, 20 runs (spin-polarised): from 19 s (12 atoms, 32 k-points, light settings) to 92 s (12 atoms, 256 k-points) on 4 vCPUs (Intel Xeon), summing to 14 min.", "r²SCAN+U single point, 11 runs (spin-polarised): from 18 s to 44 s (both of those: 48 atoms, 18 k-points, light settings) on 16 vCPUs, summing to 5.3 min.", "r²SCAN+U relaxation, 3 runs (spin-polarised): from 52 s (12 atoms, 108 k-points, 8 steps) to 2.0 min (24 atoms, 72 k-points, 5 steps) on 16 vCPUs (Intel Xeon), summing to 4.3 min.", "r²SCAN+U search for the lowest filling of the orbitals (12 atoms, 3×3×3 k-mesh, spin-polarised, light settings): 1.7 min on 4 vCPUs (Intel Xeon).", "r²SCAN+U single point with band energies, 2 runs (12 atoms, 256 k-points, spin-polarised): 21 s (bands at 9 k-points) and 43 s (bands at 145 k-points) on 16 vCPUs (Intel Xeon).", "r²SCAN+U single point with band energies (12 atoms, 72 k-points, bands at 14 k-points, spin-polarised): 42 s on 4 vCPUs (Intel Xeon).", "r²SCAN+U+SOC single point with band energies, 2 runs (12 atoms, 72 k-points): 80 s (bands at 14 k-points) and 4.5 min (with a search for the band edges over many further k-points) on 16 vCPUs (Intel Xeon).", "Together these used 5.5 vCPU-hours."]}}